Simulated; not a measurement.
{"formula": "TaPt3Zn2", "space_group": "P4/mmm", "property": "Bader charges", "method": {"name": "r²SCAN, with Bader's analysis of the density", "program": "our DFT code", "known_error": "In our tests on over 100 crystals, our DFT code's and VASP's mean charges of an element differed by 0.01 e in the median, and by about 0.3 e at most, in perchlorates, where our DFT code's match a calculation with all the electrons."}, "notes": ["Sites are numbered by element in the order of the structure's list, and are given only where an element's atoms differ by 0.05 e or more.", "A Bader charge is not an oxidation state: in a salt it's usually smaller, and in an alloy it also counts how the atoms share the space.", "Our own script averages the atoms' charges, and gives any maximum of the density on a bond between two like atoms of a non-metal or metalloid to those atoms.", "Electrons between the atoms, as in an electride, count as an atom's unless the density has a maximum there.", "The values leave out spin–orbit coupling."], "structure": {"cell": {"a": 2.847, "c": 10.985}, "sites": [["Ta", "1a", 0, 0, 0], ["Pt", "1d", 0.5, 0.5, 0.5], ["Pt", "2h", 0.5, 0.5, 0.1779], ["Zn", "2g", 0, 0, 0.3426]], "relaxed_in": "r²SCAN", "starting_structure": "a calculated one from the Alexandria database"}, "values": {"mean_charges_e": {"Ta": 1.29, "Pt": -0.84, "Zn": 0.62}, "charges_of_unlike_sites_e": {"Pt1": -0.68, "Pt2": -0.93}, "mean_basin_volumes_Å3": {"Ta": 13.0, "Pt": 18.4, "Zn": 10.4}}, "ground_state": {"method": "r²SCAN", "program": "our DFT code", "energy_above_hull_meV_per_atom": 11, "magnetic_order": "none"}, "run_times": {"this_property": ["Our DFT code, r²SCAN single point with Bader charges (6 atoms, 972 k-points): 20 s on 4 vCPUs (AMD EPYC)."]}}